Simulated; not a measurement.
{"film": "amorphous Y₂O₃", "guest": "Cd", "charge": "+2", "method": "Plane-wave PAW DFT in our DFT code, at Γ, in fixed periodic cells with one added atom of the guest. Many starts were proposed by a learned potential, and r²SCAN found every structure here, with a cutoff of 330 eV, coarse grids and a held total spin. Energies are single points at those structures, with a free spin and the program's search for lower electronic states, in r²SCAN, r²SCAN+rVV10 and PBEsol at 570 eV, and in HSE06 and DD-PBE0 at 510 eV. (The cutoffs are smooth, and the program's warnings quote their upper ends, 10% higher.) Another method may prefer another site, spin or path than r²SCAN's. DD-PBE0 is PBE0 with 1/ε∞ of exact exchange, here 0.26. A full shell with a wide gap was tested for a magnetic state only in r²SCAN. There is no spin–orbit coupling, and no thermal or zero-point term. A cell's highest filled and lowest empty Kohn–Sham levels are given where they lie at the guest, shifted for its images, which can put them outside the gap.", "cells": "The film is modelled by 6 periodic cells, with no surface, which were chosen from 12 for a low energy and a wide gap. First the learned potential PET-MAD-S 1.6 quenched them from the melt at a median rate of about 600 K/ps, with springs to keep hot anions from pairing. r²SCAN, in an earlier build of our DFT code, then aged each by keeping whichever of over 100 local disturbances lowered it, and r²SCAN+rVV10 relaxed it to zero stress. This record uses 1 of them. Cell 1 is left out, as its film partly crystallised during the searches.", "check_against_measurements": "This film and charge haven't been checked. In the method's main check, which it missed, singly charged ions' barriers in SiO₂ and As₂Se₃ were about a quarter too low. Six looser comparisons were from 56% too low to 31% too high, and four disputed or doubtful measurements were missed by factors of 2 to 9.", "known_errors": "Cells' barriers scatter by a median 21% of their mean. A missed chain leaves a barrier too high, and a missed site too low. Searched twice as hard from another seed, 11 barriers under 2.8 eV moved by a mean of 7% (37% at worst). Higher ones are usually too high: 11 moved by a mean of 12% (39% at worst), mostly downwards. The RPA, at r²SCAN's structures, differed from 113 full shells' barriers by a mean of 4%, and VASP's r²SCAN from 14 barriers by 1%. In cells four times as large, 9 barriers at charge +1 moved by a mean of 1.4%, and 3 other saddles weren't found again. Real films have rarer and deeper traps, and other defects, than a few small cells do.", "film_alone": {"atoms_in_a_cell": {"O": 63, "Y": 42}, "density_g_per_cm3": 5.19, "r²SCAN_permittivity_at_Γ_as_a_median_of_three_cells": {"static": 17.87, "optical": 3.85}, "gap_at_Γ_eV": {"r²SCAN": 4.22, "r²SCAN+rVV10": 4.15, "PBEsol": 3.64, "HSE06": 5.21, "DD-PBE0": 6.03}}, "definitions": "A cell's barrier is the highest top on the lowest chain of hops found that takes the guest from its lowest site to a site at least 10 Å away, and counts from the lowest site. The search, in r²SCAN, pulled the guest from the low sites in many directions, ran elastic bands between some of them, converged the saddles that mattered, and relaxed to both sides of each. The other methods were run only at the first site and r²SCAN's one or two highest tops, so they can miss their own highest. It's that atom's own barrier, with no field and no other defect. The charge is the whole cell's, and the barrier has no correction for its images. The film's strain energy is that of its atoms as they stand, with the guest taken away, over the untouched film. Its lasting change compares the last site with the first, each emptied and relaxed. Two of the film's atoms count as bonded up to 0.33 Å over their covalent radii's sum, unless both are Si, Ge, B or P and they share two or more N, O or C neighbours. A bond is listed as broken or made only if their distance also changes by over 0.5 Å, and a metal's contacts with metals, Si or Ge aren't listed.", "this_charge's_mean_energy_over_the_stablest_at_mid-gap_eV": {"r²SCAN": 0.0, "HSE06": 0.0}, "mean_barrier_eV": {"r²SCAN": 3.68, "r²SCAN+rVV10": 3.7, "PBEsol": 3.34, "HSE06": 3.62, "DD-PBE0": 3.64}, "methods_spread_percent_of_r²SCAN's": 10, "rates": {"about": "log₁₀ of the rate a second of such a move, from each method's mean barrier, with an assumed prefactor of 10¹³ a second, no field, and the film and the charge unchanged. An error of 0.2 eV is 1.5 powers of ten at 400 °C.", "100 °C": {"r²SCAN": -36.7, "r²SCAN+rVV10": -37.0, "PBEsol": -32.1, "HSE06": -35.9, "DD-PBE0": -36.2, "r²SCAN's_slowest_and_fastest_cells": [-36.8, -36.8]}, "400 °C": {"r²SCAN": -14.6, "r²SCAN+rVV10": -14.7, "PBEsol": -12.0, "HSE06": -14.1, "DD-PBE0": -14.3, "r²SCAN's_slowest_and_fastest_cells": [-14.6, -14.6]}}, "by_cell": {"cell 2": {"search": "9 paths that a learned potential proposed, 500 pulls and 15 bands met 250 sites and 80 converged saddles, in 32,465 force calls, of which the last 9,375 gained little or nothing.", "barrier_eV": {"r²SCAN": 3.68, "r²SCAN+rVV10": 3.7, "PBEsol": 3.34, "HSE06": 3.62, "DD-PBE0": 3.64}, "r²SCAN": {"lowest_site": {"film's_bonds_changed": {"broken": {"Y–O": 47}, "made": {"Y–O": 50}}, "neighbours_Å": "O 2.14, O 2.19, O 2.25, O 2.26, Y 3.31", "guest's_Bader_charge_e": 1.16, "cell's_moment_μB": 0, "film's_strain_energy_eV": 0.08, "atoms_within_3.6_Å_of_the_guest_xyz": "O 0.35 -1.81 -1.09; O -1.02 1.56 -1.15; O -1.22 -0.26 1.87; O 1.34 0.58 1.73; O 2.66 0.29 -1.32; Y -2.97 0.99 0.11; Y 0.64 -1.45 2.76; Y -0.47 1.68 2.74; O -2.93 -1.05 -1.04; Y 2.36 2.30 -0.34; Y 1.71 -1.14 -2.66; O -1.81 2.54 1.28; O 2.30 -2.19 1.48; O -0.32 -3.09 1.64; Y -1.57 -2.75 -1.68"}, "highest_top": {"distance_from_the_lowest_site_Å": 7.5, "film's_bonds_changed_since_then": {"broken": {"Y–O": 8}, "made": {"Y–O": 6}}, "neighbours_Å": "O 2.03, O 2.08, O 2.13", "guest's_Bader_charge_e": 1.11, "cell's_moment_μB": 0, "lowest_empty_level": {"over_the_film's_valence_edge_eV": 3.48, "share_on_the_guest": 0.29}, "film's_strain_energy_eV": 2.34, "atoms_within_3.6_Å_of_the_guest_xyz": "O 1.52 -0.07 1.33; O -1.76 0.22 -1.08; O 1.21 -0.16 -1.74; O 0.66 2.62 -0.42; Y 0.09 1.64 -2.38; Y 0.09 -0.96 2.83; O -1.78 0.73 2.36; Y -2.94 -0.46 0.80; O -1.66 -2.03 1.89; Y 2.15 2.06 1.38; O -0.80 -3.10 -1.31"}, "hops": [{"top_eV": 3.64, "neighbours_at_the_top_Å": "O 1.95, O 2.01, O 2.21", "next_site_eV": 1.13, "neighbours_there_Å": "O 2.18, O 2.28, O 2.31, O 2.34, O 2.36, O 2.52, Y 2.92", "guest_moves_Å": 4.6, "film's_largest_move_Å": 0.9}, {"top_eV": 2.61, "neighbours_at_the_top_Å": "O 2.01, O 2.02, O 2.64, Y 2.94", "next_site_eV": 2.14, "neighbours_there_Å": "O 2.13, O 2.20, O 2.25, O 2.33, O 2.39", "guest_moves_Å": 2.7, "film's_largest_move_Å": 0.6}, {"top_eV": 3.68, "neighbours_at_the_top_Å": "O 2.03, O 2.08, O 2.13", "next_site_eV": 1.94, "neighbours_there_Å": "O 2.22, O 2.29, O 2.34, O 2.35, O 2.39, O 2.54, Y 2.94, Y 2.96", "guest_moves_Å": 3.6, "film's_largest_move_Å": 1.0, "lesser_sites_passed": 1}, {"top_eV": 3.66, "neighbours_at_the_top_Å": "O 2.04, O 2.10, O 2.11", "next_site_eV": 2.19, "neighbours_there_Å": "O 2.18, O 2.25, O 2.30, O 2.32, O 2.33, O 2.39, Y 2.91, Y 2.93", "guest_moves_Å": 3.5, "film's_largest_move_Å": 1.0, "lesser_sites_passed": 1}], "film's_bonds_changed_at_the_end": {"broken": {"Y–O": 12}, "made": {"Y–O": 11}}, "lasting_change_in_the_film_eV": 0.13}}}, "run_times": ["further relaxations at one charge, in r²SCAN at the searches' cutoff, in our DFT code (106 atoms): 72 s on one H100.", "a stretch of the search for hops, in r²SCAN at the searches' cutoff, in our DFT code, 3 runs (106 atoms): 343 to 1,770 s each on one H100.", "searches for saddles and their ends with a learned potential, and not DFT, 2 runs (106 atoms): 462 to 488 s each on one shared H100.", "saddles from proposed paths, in r²SCAN at the searches' cutoff, in our DFT code (106 atoms): 152 s on one H100.", "single points in r²SCAN, with the search for lower states, in our DFT code, 4 runs (105 to 106 atoms): 204 to 629 s each on 8 vCPUs (AMD EPYC 9755).", "single points in r²SCAN, then r²SCAN+rVV10, then PBEsol, with the search for lower states, in our DFT code, 3 runs (106 atoms): 143 to 160 s each on 8 vCPUs (AMD EPYC 9755).", "single points in HSE06, then DD-PBE0, with the search for lower states, in our DFT code, 3 runs (106 atoms): 15 to 21 s each on one H100.", "relaxations of the film with the guest taken out, in r²SCAN at the searches' cutoff, in our DFT code (105 atoms): 407 s on 4 vCPUs (AMD EPYC 9755)."]}